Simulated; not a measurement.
{"formula": "BaBi2Nb2O9", "space_group": "I4/mmm", "property": "Seebeck coefficient against doping and temperature", "of": {"carriers": "holes"}, "method": {"name": "Boltzmann equation at a constant relaxation time, on HSE06's bands with spin–orbit coupling", "program": "The DFT code and BoltzTraP2 26.3.1", "known_error": "In our only tests with gaps over 1 eV in r²SCAN, on three oxides and TiCoSb, whose gaps reach 2.2 eV, it fell short of all 14 measured coefficients, typically by a third. Our tests had bands that were fitted to HSE06's levels at fewer k-points. Our checks add no k-points between the lines that a note describes, so a value can occasionally be off by several times what they show, above all where many bands cross near an edge, as in a supercell."}, "notes": ["Each mass is that of one parabolic band with as many holes and the same conductivity or Seebeck coefficient.", "While one sign of carrier conducts, the coefficient depends on how the relaxation time changes with energy, and not on its length. The second set of values has scattering in proportion to the density of states, which in doped crystals missed measurements by more, nearly always falling short, and sometimes had the wrong sign.", "Doping only moves the Fermi level in the static crystal's bands, which is crude at 10²¹ per cm³. Phonon drag and polarons are left out, and whether the crystal can be so doped or so heated isn't calculated.", "The remaining notes are on the crystal's structure and ground state.", "The gap in r²SCAN is typically 20 to 30% too narrow, by our tests."], "caution": "Some of these results are doubtful; see the notes after them.", "structure": {"cell": {"a": 3.943, "c": 24.663}, "sites": [["Ba", "2a", 0, 0, 0], ["Bi", "4e", 0, 0, 0.2012], ["Nb", "4e", 0, 0, 0.4105], ["O", "2b", 0, 0, 0.5], ["O", "4d", 0, 0.5, 0.25], ["O", "4e", 0, 0, 0.3351], ["O", "8g", 0, 0.5, 0.0822]], "relaxed_in": "r²SCAN", "starting_structure": "a calculated one from the Open Quantum Materials Database"}, "values": {"net_doping_per_cm3": [1e+18, 1e+19, 1e+20, 1e+21], "seebeck_coefficient_microvolt_per_K": {"300 K": [628, 431, 243, 83], "600 K": [721, 523, 326, 142], "900 K": [771, 572, 375, 185]}, "seebeck_coefficient_with_scattering_by_density_of_states_microvolt_per_K": {"300 K": [572, 375, 190, 63], "600 K": [673, 475, 281, 105], "900 K": [725, 527, 330, 144]}, "seebeck_coefficient_by_axis_microvolt_per_K": {"a": {"300 K": [628, 431, 243, 83], "600 K": [721, 523, 326, 141], "900 K": [770, 572, 374, 184]}, "c": {"300 K": [586, 388, 188, 43], "600 K": [720, 523, 332, 225], "900 K": [883, 685, 492, null]}}, "conductivity_over_relaxation_time_1e18_per_ohm_m_s": {"300 K": [0.01, 0.1, 0.98, 9.0], "600 K": [0.0089, 0.089, 0.88, 8.1], "900 K": [0.008, 0.08, 0.79, 7.4]}, "conductivity_over_relaxation_time_by_axis_1e18_per_ohm_m_s": {"a": {"300 K": [0.015, 0.15, 1.5, 13], "600 K": [0.013, 0.13, 1.3, 12], "900 K": [0.012, 0.12, 1.2, 11]}, "c": {"300 K": [0.00019, 0.0019, 0.017, 0.061], "600 K": [0.00012, 0.0012, 0.011, 0.095], "900 K": [0.00014, 0.0014, 0.014, null]}}, "fermi_level_below_the_valence_band_top_eV": {"300 K": [-0.13, -0.07, 0.0, 0.1], "600 K": [-0.31, -0.19, -0.07, 0.08], "900 K": [-0.52, -0.34, -0.16, 0.05]}, "conductivity_mass_in_electron_masses": {"300 K": [2.7, 2.8, 2.9, 3.1], "600 K": [3.2, 3.2, 3.2, 3.5], "900 K": [3.5, 3.5, 3.6, 3.8]}, "seebeck_mass_in_electron_masses": {"300 K": [2.8, 2.8, 3.0, 2.9], "600 K": [2.9, 2.9, 2.9, 2.8], "900 K": [2.9, 2.9, 2.9, 2.8]}, "highest_power_factor_over_relaxation_time_1e10_W_per_m_K2_s": {"300 K": 7.9, "600 K": 17, "900 K": 25}, "doping_at_that_power_factor_per_cm3": {"300 K": 4e+20, "600 K": 8e+20, "900 K": 1e+21}, "seebeck_coefficient_at_that_power_factor_microvolt_per_K": {"300 K": 138, "600 K": 162, "900 K": 185}, "gap_of_these_bands_eV": 2.82}, "ground_state": {"method": "r²SCAN", "program": "dft", "energy_above_hull_meV_per_atom": 21, "magnetic_order": "none"}, "notes_on_the_results": {"notes": ["HSE06's levels were calculated at every k-point. A rough fit to them, from r²SCAN's bands, served only to choose the first of those k-points.", "The bands have a gap of 2.82 eV, against a gap of 1.89 eV in r²SCAN with spin–orbit coupling.", "The sums count the calculated bands' states within 1.2 eV of the band edges, with BoltzTraP2's limit on the Fermi function's argument (fd._FD_XMAX) set to 60. For the second set, our script finds the mean squared velocity at each energy in bins of 0.005 meV, on up to eight randomly shifted k-meshes.", "BoltzTraP2 interpolated the bands from 360 k-points that symmetry leaves distinct, and misses further points near the edges by about 1 meV. The crystal's lattice planes lie up to 12.3 Å apart, so each k-point near a band edge was put on a line of 16 across the zone, at right angles to those planes. As a check, the sums were repeated with lines of half as many, and with a Fourier series that is smoother from one line to the next, each time with other random shifts. That changes the given tables of Seebeck coefficients and conductivities by 5% or less, with a coefficient's size taken as at least 86 μV/K and at most 500. Any that it changes by over 5%, or doesn't give, is null, as is an axis's coefficient wherever its conductivity is. So is any mass or power factor that rests on one, or itself changes by over 10%, or whose best doping isn't settled.", "The values without an axis are for grains of all orientations side by side. It can conduct under 5% as well along c as it does at best, so the coefficient there is of little use.", "The highest power factor is sought among the dopings of 10¹⁷ to 10²¹ per cm³ that give the coefficient the carriers' own sign, and leave the Fermi level within 0.5 eV of the gap. At 900 K it is still rising at one of those limits.", "The remaining notes are on the crystal's structure and ground state.", "The crystal lies 21 meV per atom above another structure of this formula, one from the Materials Project in space group Cmc2_1."]}, "run_times": {"this_property": ["r²SCAN+SOC single point with band energies, 4 runs (14 atoms, 49 k-points): from 8 s (bands at 6 k-points) to 21 s (bands at 77 k-points) on 16 vCPUs (AMD EPYC), summing to 60 s.", "r²SCAN+SOC single point with band energies (14 atoms, 49 k-points, bands at 2 k-points): 11 s on 4 vCPUs (AMD EPYC).", "Gaussian-process model of a hybrid's correction to the bands, 4 runs: 1 s each on 4 vCPUs, summing to 4 s.", "HSE06+SOC single point with band energies, 7 runs (14 atoms, 25 k-points, light settings): from 82 s (bands at 12 k-points) to 16 min (bands at 125 k-points) on 16 vCPUs, summing to 52 min.", "BoltzTraP2, band interpolation and Boltzmann transport, 3 runs (14 atoms, 11 bands): from 22 s (197 irreducible k-points) to 28 s (360 irreducible k-points) on 4 vCPUs (AMD EPYC), summing to 72 s.", "Together these used 14 vCPU-hours."]}}